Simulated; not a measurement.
{"formula": "Y4Ni3Ge", "space_group": "Pmm2", "property": "relaxed structure and formation energy", "method": {"name": "r²SCAN", "program": "dft", "known_error": "On alloys and other crystals with few anions or none in our tests, it missed measured formation enthalpies by 0.05 eV per atom and volumes by 1.5% on average. Its competing phases and elements may have used any of our builds. Put on one zero, their energies agreed within 0.13 meV per atom in nine of ten, but about one magnetic run in fifty ended in another state."}, "notes": ["A learned potential took the relaxation's first steps, and DFT finished it. No distortion of lower symmetry was looked for, except any that an order of spins or orbitals brings, so the crystal may be unstable against one.", "The hull is built from a list of measured and predicted phases of these elements, in the same method. Most of those were relaxed by a learned potential and then loosely by DFT, which in a few left the potential's cell as it was.", "In our tests the cohesive energies of 22 transition metals missed by 0.4 eV per atom on average, and a compound carries its elements' errors in proportion.", "The states at the Fermi level are averaged over about 0.1 eV.", "A label such as Y1 counts that element's sites, in the structure's order.", "The formation energy is relative to hcp Y (ferromagnetic in r²SCAN, unlike the real metal; the moments lower that metal by about 40 meV per Y atom), ferromagnetic fcc Ni and diamond Ge.", "Our list of phases has no other structure of this formula, so none was compared."], "values": {"formation_energy_eV_per_atom": -0.528, "energy_above_hull_meV_per_atom": 39, "cohesive_energy_eV_per_atom": 4.82, "band_gap_eV": 0.0, "states_at_fermi_level_per_eV_per_atom": 0.72, "unenhanced_sommerfeld_coefficient_mJ_per_K2_per_mol_of_atoms": 1.69, "density_g_per_cm3": 5.99, "volume_Å3_per_atom": 20.93, "magnetic_order": "none", "dimensions_of_bonding": 3, "is_polar": true, "nearest_neighbours_Å": {"Ni–Ni": 2.44, "Ni–Ge": 2.54, "Y–Ni": 2.86, "Y–Ge": 2.93}, "neighbours": {"Y1": "4 Ge at 2.93 Å, 3 Ni (2 at 2.98 and 1 at 3.06 Å) and 6 Y (2 at 3.60 and 4 at 3.67 Å)", "Y2": "5 Ni (4 at 2.93 and 1 at 3.04 Å), 2 Ge at 2.99 Å and 6 Y (2 at 3.60 and 4 at 3.61 Å)", "Y3": "7 Ni (2 at 2.92, 4 at 2.95 and 1 at 2.97 Å) and 6 Y (2 at 3.52 and 4 at 3.61 Å)", "Y4": "6 Ni (2 at 2.86 and 4 at 2.93 Å), 1 Ge at 3.06 Å and 6 Y (2 at 3.52 and 4 at 3.67 Å)", "Ni1 and Ni2": "2 Ni at 2.44 Å (113° apart) and 7 Y at 2.86 to 3.06 Å", "Ni3": "2 Ge at 2.54 Å (107° apart) and 7 Y (4 at 2.93, 1 at 2.97 and 2 at 2.98 Å)", "Ge": "2 Ni at 2.54 Å (107° apart) and 7 Y (4 at 2.93, 2 at 2.99 and 1 at 3.06 Å)"}, "shortest_distances_of_other_pairs_Å": {"Ge–Ge": 3.95}, "lowest_mixture_of_other_formulas": [{"formula": "YNi", "space_group": "Pnma", "share_of_atoms": 0.625, "formation_energy_eV_per_atom": -0.374, "structure_is_from": "the Materials Project"}, {"formula": "Y3NiGe2", "space_group": "Pnma", "share_of_atoms": 0.375, "formation_energy_eV_per_atom": -0.888, "structure_is_from": "the Materials Project"}], "energy_above_that_mixture_meV_per_atom": 39}, "structure": {"cell": {"a": 3.95, "b": 4.07, "c": 10.42}, "sites": [["Y", "1a", 0, 0, 0], ["Y", "1b", 0, 0.5, 0.285], ["Y", "1c", 0.5, 0, 0.4999], ["Y", "1d", 0.5, 0.5, 0.7761], ["Ni", "1a", 0, 0, 0.7061], ["Ni", "1b", 0, 0.5, 0.577], ["Ni", "1c", 0.5, 0, 0.2148], ["Ge", "1d", 0.5, 0.5, 0.0695]], "relaxed_in": "r²SCAN", "before_relaxation": {"source": "a calculated one from the Alexandria database", "space_group": "Pmm2", "cell": {"a": 3.964, "b": 4.097, "c": 10.42}, "sites": [["Y", "1a", 0, 0, 0], ["Y", "1b", 0, 0.5, 0.2883], ["Y", "1c", 0.5, 0, 0.5017], ["Y", "1d", 0.5, 0.5, 0.7778], ["Ni", "1a", 0, 0, 0.7099], ["Ni", "1b", 0, 0.5, 0.5758], ["Ni", "1c", 0.5, 0, 0.2175], ["Ge", "1d", 0.5, 0.5, 0.0714]]}}, "notes_on_the_results": {"notes": ["The relaxed crystal is itself among the listed phases, one from Alexandria.", "No lower state came from starting with parallel or opposed spins."]}, "run_times": {"relaxation_and_ground_state": ["The learned potential PET-OMat, first guess at the structure, which DFT may not use (8 atoms): 14 s on 4 vCPUs (Intel Xeon).", "r²SCAN single point, 10 runs (8 atoms): from 14 s (196 k-points, spin-polarised, light settings) to 2.3 min (60 k-points, spin-polarised) on 4 vCPUs, summing to 6.9 min.", "r²SCAN single point (16 atoms, 108 k-points, spin-polarised, light settings): 30 s on 16 vCPUs (Intel Xeon).", "r²SCAN single point (16 atoms, 108 k-points, spin-polarised, light settings): 4 s on one H100 GPU.", "r²SCAN relaxation (8 atoms, 240 k-points, 5 steps): 14 s on 16 vCPUs (Intel Xeon).", "r²SCAN single point with band energies (8 atoms, 288 k-points, bands at 249 k-points): 59 s on 4 vCPUs (Intel Xeon 6975P-C).", "Together these used 44 vCPU-minutes and 4 s of an H100."]}}